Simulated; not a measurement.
{"formula": "Cs2NpTe3", "space_group": "Cmcm", "property": "effective masses", "method": {"name": "r²SCAN+rVV10 without spin–orbit coupling or phonons, as the bare bands' conductivity masses, averaged over each edge's carriers at 300 K", "program": "The DFT code and BoltzTraP2 26.3.1", "known_error": "We have no test on magnets or on f bands, whose masses depend strongly on the functional."}, "notes": ["A carrier's mass is the harmonic mean over directions.", "The distance to the next band is the least at one k-point, among the states within 0.1 eV of the edge.", "The moments are held in their order, which a real crystal may have lost at 300 K. Another order, even of nearly the same energy, can halve or double a heavy mass.", "Values are capped at 50 mₑ. A heavier mass is only rough, and the interpolation's noise can make it far too light.", "In reality an actinide's 5f bands are much changed by spin–orbit coupling and by correlation, which are left out, so the figures for any edge that is made of them are only a rough guide.", "The remaining notes are on the crystal's structure and ground state.", "A partly filled 5f shell has several states in r²SCAN, and a calculation can end in one that is up to 0.1 eV per atom above the lowest, with another gap and another ranking of the magnetic orders.", "The ground state's moments on neptunium are the spins alone, without the orbital moments that spin–orbit coupling brings. The real moments on neptunium, and their order, may be quite different, or they may vanish.", "The ground state's band edges weren't searched for again with spin–orbit coupling, so its gap with that may be too wide. The ground state's two gaps alone don't show whether spin–orbit coupling has inverted the bands.", "r²SCAN+rVV10 can choose the wrong magnetic order, or give one to a crystal that really has none."], "caution": "Some of these results are doubtful; see the notes after them.", "values": {"electron_mass_mₑ": 0.17, "electron_masses_by_direction_mₑ": {"along c": 0.056, "along b": 48, "along a": "over 50"}, "electron_density_of_states_mass_mₑ": 2.5, "effective_density_of_conduction_states_at_300_K_per_cm3": 9.9e+19, "distance_to_the_next_conduction_band_of_its_spin_eV": 0.11, "hole_mass_mₑ": 0.29, "hole_masses_by_direction_mₑ": {"along c": 0.098, "along b": 25, "along a": 31}, "hole_density_of_states_mass_mₑ": 3.9, "effective_density_of_valence_states_at_300_K_per_cm3": 2e+20, "distance_to_the_next_valence_band_of_its_spin_eV": 0.0}, "structure": {"cell": {"a": 14.541, "b": 10.955, "c": 7.052}, "sites": [["Cs", "8g", 0.1431, 0.1642, 0.25], ["Np", "4c", 0, 0.6009, 0.25], ["Te", "4c", 0, 0.8663, 0.25], ["Te", "8e", 0.3444, 0, 0]], "relaxed_in": "r²SCAN+rVV10", "starting_structure": "a calculated one, made by putting other elements into a structure from the Materials Project or the Crystallography Open Database and relaxing it with the learned potential PET-OMat"}, "ground_state": {"method": "r²SCAN+rVV10", "program": "dft", "energy_above_hull_meV_per_atom": 92, "magnetic_order": "antiferromagnetic"}, "notes_on_the_results": {"notes": ["Electrons: 0.056 mₑ along c, 47.8 along b and 80 along a, with a harmonic mean of 0.17. Their density-of-states mass, with all bands and valleys, is 2.50 mₑ. At the edge's own wavevector, the next band of its spin lies 0.16 eV higher. Among the states within 0.1 eV of the edge, that vertical distance falls to about 0.11 eV.", "The gap of these bands, 0.27 eV, is well under HSE06's, 0.51, so a light band's mass is probably too light.", "The magnetic cell is twice as large as the crystal's primitive cell. That folds the bands, so the next band can be the same one, brought from another wavevector.", "The interpolation failed our checks on a uniform k-mesh of 60 points, so these masses are from one of 168, with any finer points near the band edges.", "The remaining notes are on the crystal's structure and ground state.", "The crystal's relaxation moved far from the starting structure.", "The crystal's relaxation began in space group Cmc2_1 with 12 atoms in the primitive cell, and ended within 0.03 Å of the higher symmetry of space group Cmcm.", "Another structure of this formula, one from Alexandria in space group C2/m, lies 53 meV per atom below the crystal.", "In its magnetic order, a distortion strains the crystal by up to 0.6% and shifts atoms by up to 0.04 Å, which is averaged out in the structure that is given.", "In r²SCAN+rVV10, a gap as narrow as this crystal's is often half the real one, or less."]}, "run_times": {"this_property": ["r²SCAN+rVV10 single point with band energies, 17 runs (24 atoms, 36 k-points, spin-polarised): from 6.3 min (bands at 2 k-points) to 29 min (bands at 320 k-points) on 16 vCPUs, summing to 4.4 h.", "BoltzTraP2, band interpolation and Boltzmann transport (24 atoms, 18 bands, 777 irreducible k-points): 35 s on 4 vCPUs (AMD EPYC).", "BoltzTraP2, band interpolation and Boltzmann transport (24 atoms, 18 bands, 2,236 irreducible k-points): 2.1 min on 32 vCPUs (AMD EPYC).", "Together these used 72 vCPU-hours."]}}